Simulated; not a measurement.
{"formula": "Sc5Ru3", "space_group": "P6_3/mcm", "property": "Mössbauer parameters", "of": {"nucleus": "99Ru"}, "method": {"name": "r²SCAN", "program": "dft", "known_error": "In our tests its isomer shifts missed 11 measured ones by 0.06 mm/s on average, of a range of 1.9."}, "notes": ["The parameters are for atoms at rest. Velocities are for the γ ray of 89.4 keV. The coupling is eQVzz, for the excited level's tabulated quadrupole moment Q of +231 mb (Stone, IAEA, INDC(NDS)-0833, 2021).", "The isomer shift is against Ru metal, from the density at the nucleus by a straight line that is fitted to the measured shifts of 11 sites. Four of those are complex ions, which we calculated in salts of our own choice. We haven't compared this nucleus's calculated couplings with measured ones."], "caution": "The crystal's structure or ground state is in some doubt; see the notes after the results.", "structure": {"cell": {"a": 7.703, "c": 5.861}, "sites": [["Sc", "4d", "1/3", "2/3", 0], ["Sc", "6g", 0.2588, 0, 0.25], ["Ru", "6g", 0.6029, 0, 0.25]], "relaxed_in": "r²SCAN", "starting_structure": "a calculated one from the Materials Project"}, "values": {"sites": {"Ru": {"isomer_shift_mm_per_s": 0.15, "quadrupole_coupling_mm_per_s": -0.85, "Vzz_1e21_V_per_m2": -11.0, "asymmetry": 0.06, "Vzz_axis": "along c"}}}, "ground_state": {"method": "r²SCAN", "program": "dft", "energy_above_hull_meV_per_atom": 93, "magnetic_order": "none"}, "notes_on_the_results": {"notes": ["By Löwdin's projections, Ru's d orbitals hold 7.71 electrons, and dxy + dx²−y² − (dxz + dyz)/2 − dz² is +0.07, with z along the axis of Vzz. These counts move charge from anions to cations, so they compare only between sites with like neighbours, and to about 0.03 electron. A positive imbalance makes Vzz more positive, but uneven p orbitals, which aren't counted, often outweigh it.", "The remaining notes are on the crystal's structure and ground state.", "Another structure of this formula, one from Alexandria in space group P4/mmm, lies 92 meV per atom below the crystal."]}, "run_times": {"this_property": ["r²SCAN single point with electric field gradients (16 atoms, 891 k-points): 18 s on 16 vCPUs (Intel Xeon).", "r²SCAN single point with electric field gradients (16 atoms, 441 k-points): 16 s on 4 vCPUs (AMD EPYC).", "r²SCAN single point (16 atoms, 441 k-points): 28 s on 4 vCPUs (AMD EPYC).", "Together these used 7.7 vCPU-minutes."]}}